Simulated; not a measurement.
{"material": "R-3m Ti₈C₅(01-15) on I4₁md NbAs(101)", "family": "joints between two conductors", "design": {"substrate": "NbAs", "film": "Ti8C5", "fit": 1}, "method": "One abrupt interface between two stoichiometric slabs in vacuum, at 0 K, with the film strained to the substrate. Each crystal was relaxed beforehand in r²SCAN+rVV10 in VASP. The learned potential PET-MAD ranked its faces and endings, and with D3 chose the arrangement, and but for a ferromagnet set the film's thinning and inner displacements and each slab's far face, which DFT holds as they are. r²SCAN+rVV10 in our DFT code (PAW, 480 eV, dipole correction) relaxed up to 6 Å on each side of the interface, and the same atoms of each slab alone, for up to three pairs of endings. The values are those of the pair with the highest work of separation less what its two cuts cost in the potential.", "check_against_measurements": {"summary": "The works were compared with published values for 30 pairs. The 6 pairs of solid elements, whose values rest on estimated surface energies, were 0.27 J/m² off (root mean square), but the 24 of a metal on a carbide, nitride or boride, mostly measured as liquid drops and then raised by 28% (the median by which the solid metals' calculated surface energies exceed their liquids' measured surface tensions), were 1.3 J/m² too high on average, and their differences hardly beat predicting none (1.15 against 1.26 J/m²). The work functions of 41 faces, nearly all of elements, were 0.31 eV off, and 0.11 eV too low on average. Works between other compounds, and the distance, are unchecked. About a fifth of the library was added after this comparison: most of its magnets, ordered alloys and semimetals, every crystal of over 24 atoms, and those with Pr, Nd or a noble gas.", "properties": {"work of separation": {"bar": "missed, with an error in a change of 1.18 J/m², against a bar of 0.45 and 1.44 for predicting no change", "least_change_taken_as_resolved": "1.45 J/m²"}, "contact potential": {"bar": "missed, with an error in a change of 0.41 eV, against a bar of 0.30 and 0.82 for predicting no change", "least_change_taken_as_resolved": "0.45 eV"}}}, "known_limit": "Where a line on other endings gives only their values, their warnings weren't printed. Such an ending may have a field, charge in its bands, next to no gap or rearranged atoms, as about half of those in a test of junctions did.", "warnings": ["Nothing tests whether the two crystals would react, or whether this interface could be grown. Other faces, endings or oxygen contents can give very different values."], "substrate": {"formula": "NbAs", "space_group": "I4_1md", "lattice_lengths_A": [3.454, 3.454, 11.718], "face": "(101)", "cells_in_the_ending": 1, "outer_planes_before_relaxing": "As, Nb at 0.6 Å, Nb at 1.4 Å, As at 2.5 Å", "bare_work_function_eV": 4.47}, "film": {"formula": "Ti8C5", "space_group": "R-3m", "lattice_lengths_A": [6.117, 6.117, 14.826], "face": "(01-15)", "cells_in_the_ending": 1, "outer_planes_before_relaxing": "Ti₂, C₂ at 0.6 Å, Ti₄ at 1.2 Å, C₃ at 1.9 Å", "bare_work_function_eV": 3.82}, "fit": "1 cell of Ti₈C₅(01-15) on 3 of NbAs(101), with [2-1-10] along [1-1-1], in 63.3 Å² and 113 atoms; the film is strained by +4.3% and −2.0% in the plane and −0.8% along its normal", "values": {"work_of_separation_J_per_m2": 2.67, "shortest_distance_across_A": 2.17, "contact_potential_eV": -0.65}, "standard_errors": {"work_of_separation_J_per_m2": 0.07, "contact_potential_eV": 0.02, "shortest_distance_across_A": 0.07}, "definitions": {"work_of_separation_J_per_m2": "The energy to part the interface into two relaxed slabs, with the film still strained.", "shortest_distance_across_A": "The shortest distance between an atom of the substrate and one of the film.", "contact_potential_eV": "The film's work function less the substrate's, on the bare faces that join.", "standard_errors": "Rough allowances for tied endings, a field in a slab or charge in r²SCAN's bands. They aren't statistical, and leave out the method's own error."}, "search": ["the learned potential PET-MAD, with D3's dispersion, relaxed 64 placings of 4 pairs of endings, and has a work of separation of 3.05 J/m² for this one", "NbAs ends, before relaxing and in one cell of its face, in As, Nb at 0.6 Å, Nb at 1.4 Å, As at 2.5 Å", "Ti₈C₅ ends, before relaxing and in one cell of its face, in Ti₂, C₂ at 0.6 Å, Ti₄ at 1.2 Å, C₃ at 1.9 Å"], "other_endings": ["in the same DFT with Ti₈C₅ ending in Ti₂, C₃ at 0.6 Å, Ti₄ at 1.3 Å, C₂ at 1.9 Å, which ranks 0.14 J/m² behind: contact potential −0.70 eV and work of separation 2.53 J/m²", "in the same DFT with NbAs ending in As, As at 0.8 Å, Nb at 1.4 Å, Nb at 2.2 Å and Ti₈C₅ ending in Ti₂, C₃ at 0.6 Å, Ti₄ at 1.3 Å, C₂ at 1.9 Å, which ranks 0.70 J/m² behind: contact potential −1.59 eV and work of separation 2.15 J/m²", "another pair of endings ties with the first, in this ranking or in the potential's alone, so its values could have come first"], "bonding": "shortest distance across 2.17 Å (C–Nb, the film's atom first); contacts within 1.17 times their covalent radii and 0.7 Å of both atoms' shortest: C–Nb 3.2 per nm² at 2.17–2.29 Å, Ti–As 11.1 per nm² at 2.48–3.06 Å, Ti–Nb 9.5 per nm² at 2.68–3.23 Å", "structure": {"cell_A": [[1.727, 6.108, 0.0], [-10.361, 0.0, 0.0], [0.0, 0.0, 40.32]], "symbols": "As Nb Nb As As Nb Nb As As Nb Nb As As Nb Nb As As Nb Nb As As Nb Nb As As Nb Nb As As Nb Nb As As Nb Nb As As Nb Nb As As Nb Nb As As Nb Nb As Ti Ti C C C Ti Ti Ti Ti C C Ti Ti Ti Ti C C C Ti Ti Ti Ti C C Ti Ti Ti Ti C C C Ti Ti Ti Ti C C Ti Ti Ti Ti C C C Ti Ti Ti Ti C C Ti Ti Ti Ti C C C Ti Ti Ti Ti C C Ti Ti", "substrate_atoms": 48, "positions_from_the_learned_potential_A": [[-5.2, 4.73, 7.2], [-5.18, 2.58, 8.47], [-6.91, 5.2, 9.16], [-6.91, 1.04, 9.69], [-5.18, 3.85, 10.62], [-5.18, 1.45, 11.67], [-6.91, 4.26, 12.51], [-6.91, 0.04, 13.07], [-5.18, 2.85, 13.9], [-5.17, 0.45, 14.96], [-6.94, 3.25, 15.83], [-5.19, 5.16, 16.28], [-5.18, 1.79, 17.15], [-6.92, 5.63, 18.26], [-7.09, 1.84, 19.11], [-5.32, 3.85, 19.01], [-1.75, 4.73, 7.2], [-1.72, 2.58, 8.47], [-3.46, 5.2, 9.16], [-3.45, 1.04, 9.69], [-1.73, 3.85, 10.62], [-1.73, 1.45, 11.67], [-3.45, 4.26, 12.51], [-3.45, 0.04, 13.07], [-1.73, 2.85, 13.9], [-1.71, 0.49, 15.01], [-3.42, 3.26, 15.84], [-1.68, 5.18, 16.37], [-1.58, 1.89, 17.25], [-3.42, 5.56, 18.2], [-3.32, 2.24, 19.03], [-1.73, 4.29, 19.81], [-8.66, 4.73, 7.2], [-8.63, 2.58, 8.47], [-0.0, 5.2, 9.16], [0.0, 1.04, 9.69], [-8.64, 3.85, 10.62], [-8.63, 1.45, 11.67], [-0.0, 4.26, 12.51], [0.0, 0.04, 13.07], [-8.63, 2.85, 13.9], [-8.66, 0.48, 15.01], [0.01, 3.31, 15.79], [-8.66, 5.17, 16.4], [-8.79, 1.92, 17.25], [-0.01, 5.67, 18.39], [0.09, 2.23, 19.84], [-8.58, 4.3, 19.79], [-6.56, 4.41, 33.07], [-7.41, 1.37, 33.12], [-0.59, 2.42, 32.53], [-4.88, 5.59, 32.7], [-5.73, 2.52, 32.68], [-4.13, 3.73, 31.98], [-5.05, 0.66, 31.88], [-9.33, 3.47, 31.93], [-10.15, 0.66, 31.94], [-7.58, 4.73, 31.4], [-8.43, 1.67, 31.34], [-5.86, 5.92, 30.71], [-6.72, 2.75, 30.69], [-1.49, 2.69, 30.73], [-0.66, 5.77, 30.62], [-5.86, 0.84, 30.06], [0.17, 3.87, 30.09], [-0.69, 0.81, 30.08], [-9.36, 1.96, 29.47], [-8.53, 5.02, 29.49], [-4.1, 1.86, 29.36], [-3.25, 5.03, 29.38], [-2.4, 3.03, 28.8], [-1.53, 6.08, 28.79], [-0.69, 4.2, 28.21], [-1.55, 1.03, 28.2], [-6.65, 1.05, 28.1], [-5.81, 4.11, 28.09], [1.05, 5.25, 27.52], [-4.99, 2.19, 27.51], [-4.13, 5.25, 27.51], [-4.17, 0.28, 26.94], [-3.33, 3.34, 26.92], [-9.3, 0.18, 26.81], [-8.44, 3.37, 26.83], [-7.59, 1.36, 26.23], [-6.73, 4.42, 26.23], [-5.88, 2.54, 25.69], [-5.01, 5.46, 25.69], [0.28, 5.46, 25.51], [-0.59, 2.43, 25.52], [-4.08, 3.55, 25.06], [-10.17, 0.52, 24.89], [-9.29, 3.58, 24.88], [-7.59, 4.73, 24.29], [-8.52, 1.68, 24.34], [-2.36, 4.61, 24.31], [-3.22, 1.65, 24.36], [-0.67, 5.77, 23.56], [-1.55, 2.74, 23.7], [-0.74, 0.9, 23.06], [0.12, 3.79, 23.02], [-4.93, 3.79, 23.25], [-5.95, 0.74, 23.12], [-9.65, 1.95, 21.96], [-3.34, 4.98, 22.53], [-4.22, 1.87, 22.63], [-2.58, 3.04, 21.88], [-3.45, 0.05, 21.82], [-7.77, 2.95, 21.78], [-8.76, 0.07, 21.35], [-6.18, 4.3, 21.72], [-6.91, 1.1, 21.24], [-4.46, 5.3, 20.82], [-5.23, 2.31, 20.98]], "relaxed_positions_A": [[-5.2, 4.73, 7.2], [-5.18, 2.58, 8.47], [-6.91, 5.2, 9.16], [-6.91, 1.04, 9.69], [-5.18, 3.85, 10.62], [-5.18, 1.45, 11.67], [-6.91, 4.26, 12.51], [-6.91, 0.04, 13.07], [-5.18, 2.85, 13.9], [-5.17, 0.47, 14.97], [-6.94, 3.26, 15.84], [-5.19, 5.18, 16.31], [-5.19, 1.8, 17.18], [-6.93, 5.65, 18.27], [-7.14, 1.88, 19.15], [-5.32, 3.87, 19.01], [-1.75, 4.73, 7.2], [-1.72, 2.58, 8.47], [-3.46, 5.2, 9.16], [-3.45, 1.04, 9.69], [-1.73, 3.85, 10.62], [-1.73, 1.45, 11.67], [-3.45, 4.26, 12.51], [-3.45, 0.04, 13.07], [-1.73, 2.85, 13.9], [-1.71, 0.5, 15.02], [-3.42, 3.27, 15.82], [-1.68, 5.18, 16.38], [-1.59, 1.9, 17.28], [-3.39, 5.58, 18.23], [-3.32, 2.26, 19.05], [-1.72, 4.31, 19.87], [-8.66, 4.73, 7.2], [-8.63, 2.58, 8.47], [-0.0, 5.2, 9.16], [0.0, 1.04, 9.69], [-8.64, 3.85, 10.62], [-8.63, 1.45, 11.67], [0.0, 4.26, 12.51], [0.0, 0.04, 13.07], [-8.63, 2.85, 13.9], [-8.66, 0.49, 15.01], [-0.0, 3.31, 15.79], [-8.66, 5.18, 16.4], [-8.8, 1.94, 17.27], [-0.02, 5.64, 18.37], [0.12, 2.23, 19.8], [-8.58, 4.38, 19.84], [-6.59, 4.43, 33.17], [-7.44, 1.38, 33.22], [-0.63, 2.43, 32.62], [-4.91, 5.61, 32.8], [-5.77, 2.54, 32.77], [-4.16, 3.74, 32.07], [-5.08, 0.67, 31.98], [-9.37, 3.49, 32.03], [-10.18, 0.67, 32.03], [-7.61, 4.74, 31.5], [-8.46, 1.69, 31.43], [-5.9, 5.93, 30.81], [-6.76, 2.76, 30.79], [-1.52, 2.71, 30.82], [-0.69, 5.78, 30.72], [-5.89, 0.86, 30.15], [0.13, 3.88, 30.19], [-0.72, 0.82, 30.18], [-9.39, 1.97, 29.56], [-8.56, 5.03, 29.59], [-4.14, 1.87, 29.45], [-3.28, 5.04, 29.48], [-2.43, 3.04, 28.89], [-1.56, 6.09, 28.88], [-0.72, 4.21, 28.31], [-1.58, 1.05, 28.29], [-6.68, 1.06, 28.2], [-5.84, 4.12, 28.18], [1.02, 5.26, 27.61], [-5.02, 2.21, 27.61], [-4.16, 5.26, 27.61], [-4.21, 0.29, 27.03], [-3.37, 3.35, 27.01], [-9.33, 0.2, 26.91], [-8.48, 3.38, 26.92], [-7.62, 1.38, 26.32], [-6.76, 4.43, 26.32], [-5.91, 2.56, 25.78], [-5.04, 5.48, 25.77], [0.22, 5.47, 25.61], [-0.65, 2.42, 25.6], [-4.14, 3.57, 25.11], [-10.2, 0.53, 24.99], [-9.35, 3.58, 24.99], [-7.66, 4.74, 24.41], [-8.53, 1.68, 24.46], [-2.41, 4.6, 24.38], [-3.28, 1.65, 24.42], [-0.71, 5.78, 23.65], [-1.59, 2.73, 23.77], [-0.77, 0.88, 23.14], [0.08, 3.81, 23.14], [-5.01, 3.83, 23.26], [-5.97, 0.74, 23.15], [-9.76, 1.97, 21.9], [-3.38, 4.97, 22.58], [-4.26, 1.89, 22.67], [-2.6, 3.04, 21.95], [-3.47, 0.03, 21.9], [-7.8, 2.97, 21.81], [-8.74, 0.01, 21.46], [-6.12, 4.2, 21.52], [-6.95, 1.1, 21.29], [-4.44, 5.3, 20.83], [-5.23, 2.26, 20.98]], "largest_force_eV_per_A": 0.058}, "run_times": ["structure search with the learned potential PET-MAD and D3 (113 atoms): 360 s on 16 vCPUs (AMD EPYC).", "r²SCAN+rVV10 relaxation of a slab in our DFT code, 7 runs (48 to 113 atoms): 73 to 685 s each on 16 vCPUs (AMD EPYC, Intel Xeon).", "r²SCAN+rVV10 single point of a slab in our DFT code, 7 runs (48 to 113 atoms): 40 to 407 s each on 16 vCPUs (AMD EPYC, Intel Xeon)."]}